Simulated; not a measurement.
{"formula": "Sr3Ti2O5F4", "space_group": "I4/mmm", "property": "infrared spectrum", "method": {"name": "r²SCAN, from the harmonic vibrations at Γ and the Born charges", "program": "dft", "known_error": "In our tests of r²SCAN on 200 measured infrared and Raman lines of 41 crystals, half of the frequencies were within 1.6% and nine in ten within 7%, soft ones worst, but no intensity was compared with a measurement."}, "notes": ["By symmetry, the optical modes are 4A1g + 2B1g + 6Eg, seen in Raman spectra alone; 6A2u + 7Eu, seen in infrared spectra alone; and B2u, seen in neither.", "Only a few kinds of bond are examined in naming a mode's motion, so it may also stretch others.", "The lines are at their harmonic, transverse frequencies, and a negative one is imaginary. Stability away from Γ wasn't calculated. Intensities are areas, averaged over directions and for a mole of the formula as it's written. A relative one has the largest as 100, and is null where symmetry forbids the line. Brackets give the direction of the field that is absorbed. Only the main shares of the kinetic energy are given.", "The remaining notes are on the crystal's structure and ground state.", "The gap in r²SCAN is typically 20 to 30% too narrow, by our tests."], "caution": "Some of these results are doubtful; see the notes after them.", "values": {"infrared_active_lines": 13, "strongest_line_cm-1": null, "as_calculated_for_the_unstable_structure": {"strongest_line_cm-1": null, "its_intensity_km_per_mol": null, "total_intensity_km_per_mol": 18691, "highest_polar_longitudinal_frequency_cm-1": 824, "lines": [{"frequency_cm-1": -165, "symmetry": "Eu (⊥ c)", "relative_intensity": 100, "raman_active": false, "kinetic_energy": "Ti 46%, O 44%", "motion": "stretches Ti–O"}, {"frequency_cm-1": -141, "symmetry": "Eg", "relative_intensity": null, "raman_active": true, "kinetic_energy": "Ti 64%, O 29%", "motion": "stretches Ti–O"}, {"frequency_cm-1": 72, "symmetry": "Eu (⊥ c)", "relative_intensity": 0, "raman_active": false, "kinetic_energy": "Sr 72%"}, {"frequency_cm-1": 83, "symmetry": "A2u (∥ c)", "relative_intensity": 2, "raman_active": false, "kinetic_energy": "Sr 62%, O 22%"}, {"frequency_cm-1": 105, "symmetry": "Eg", "relative_intensity": null, "raman_active": true, "kinetic_energy": "Sr 97%"}, {"frequency_cm-1": 133, "symmetry": "Eg", "relative_intensity": null, "raman_active": true, "kinetic_energy": "O 47%, Ti 35%, F 18%"}, {"frequency_cm-1": 149, "symmetry": "Eu (⊥ c)", "relative_intensity": 0, "raman_active": false, "kinetic_energy": "Sr 61%, Ti 25%"}, {"frequency_cm-1": 154, "symmetry": "A2u (∥ c)", "relative_intensity": 0, "raman_active": false, "kinetic_energy": "Sr 76%"}, {"frequency_cm-1": 179, "symmetry": "A1g", "relative_intensity": null, "raman_active": true, "kinetic_energy": "Sr 88%"}, {"frequency_cm-1": 201, "symmetry": "Eu (⊥ c)", "relative_intensity": 0, "raman_active": false, "kinetic_energy": "F 69%, O 26%"}, {"frequency_cm-1": 205, "symmetry": "Eg", "relative_intensity": null, "raman_active": true, "kinetic_energy": "F 72%, O 27%"}, {"frequency_cm-1": 206, "symmetry": "B2u", "relative_intensity": null, "raman_active": false, "kinetic_energy": "O 100%"}, {"frequency_cm-1": 226, "symmetry": "B1g", "relative_intensity": null, "raman_active": true, "kinetic_energy": "O 96%"}, {"frequency_cm-1": 232, "symmetry": "A1g", "relative_intensity": null, "raman_active": true, "kinetic_energy": "O 42%, Ti 40%"}, {"frequency_cm-1": 257, "symmetry": "Eu (⊥ c)", "relative_intensity": 2, "raman_active": false, "kinetic_energy": "F 83%"}, {"frequency_cm-1": 264, "symmetry": "B1g", "relative_intensity": null, "raman_active": true, "kinetic_energy": "F 96%"}, {"frequency_cm-1": 289, "symmetry": "A2u (∥ c)", "relative_intensity": 11, "raman_active": false, "kinetic_energy": "F 66%, Ti 27%"}, {"frequency_cm-1": 296, "symmetry": "Eu (⊥ c)", "relative_intensity": 2, "raman_active": false, "kinetic_energy": "O 87%"}, {"frequency_cm-1": 347, "symmetry": "Eg", "relative_intensity": null, "raman_active": true, "kinetic_energy": "F 98%"}, {"frequency_cm-1": 426, "symmetry": "A2u (∥ c)", "relative_intensity": 0, "raman_active": false, "kinetic_energy": "O 58%, F 31%"}, {"frequency_cm-1": 445, "symmetry": "A1g", "relative_intensity": null, "raman_active": true, "kinetic_energy": "F 51%, O 40%"}, {"frequency_cm-1": 494, "symmetry": "Eg", "relative_intensity": null, "raman_active": true, "kinetic_energy": "O 96%", "motion": "stretches Ti–O"}, {"frequency_cm-1": 503, "symmetry": "A2u (∥ c)", "relative_intensity": 3, "raman_active": false, "kinetic_energy": "F 73%, Ti 22%", "motion": "stretches Ti–F"}, {"frequency_cm-1": 512, "symmetry": "Eu (⊥ c)", "relative_intensity": 16, "raman_active": false, "kinetic_energy": "O 97%", "motion": "stretches Ti–O"}, {"frequency_cm-1": 592, "symmetry": "A1g", "relative_intensity": null, "raman_active": true, "kinetic_energy": "Ti 48%, F 37%", "motion": "stretches Ti–F"}, {"frequency_cm-1": 770, "symmetry": "A2u (∥ c)", "relative_intensity": 5, "raman_active": false, "kinetic_energy": "O 91%", "motion": "stretches Ti–O"}]}}, "structure": {"cell": {"a": 3.889, "c": 23.202}, "sites": [["Sr", "2a", 0, 0, 0], ["Sr", "4e", 0, 0, 0.186], ["Ti", "4e", 0, 0, 0.4174], ["O", "2b", 0, 0, 0.5], ["O", "8g", 0, 0.5, 0.0845], ["F", "4d", 0, 0.5, 0.25], ["F", "4e", 0, 0, 0.3329]], "relaxed_in": "r²SCAN", "starting_structure": "a calculated one from the Open Quantum Materials Database"}, "ground_state": {"method": "r²SCAN", "program": "dft", "energy_above_hull_meV_per_atom": 53, "magnetic_order": "none"}, "notes_on_the_results": {"notes": ["The mode at 165i cm⁻¹ would give the strongest line if its frequency were real. No line or strength counts as a value, since the structure is unstable.", "The Born charges, as means over directions and each element's atoms, are 2.54 for Sr, 6.45 for Ti, −2.94 for O and −1.46 for F. A line's dipole needn't follow from the mean Born charges, since their principal values run from 1.59 to 3.22 for Sr, from 4.14 to 7.61 for Ti, from −6.00 to −1.31 for O and from −2.04 to −1.22 for F.", "An imaginary frequency means that in r²SCAN the crystal would distort along that vibration. Moving the atoms along the vibration at 165i cm⁻¹ would lower the space group to Imm2 or Fmm2, or further, depending on how its components are combined."]}, "run_times": {"this_property": ["r²SCAN DFPT Γ-point phonons, permittivity and Born charges with their ground state (14 atoms, 100 k-points, further k-points of its own for the field's response): 34 s on 16 vCPUs (AMD EPYC)."]}}